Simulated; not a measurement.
{"formula": "SnGeTe2", "space_group": "R-3m", "property": "surface energy and band edges", "of": {"face": "(1 0 -1 1)", "termination": "half a plane of Ge, with Te at 0.95 Å beneath it as cut"}, "method": {"name": "r²SCAN+rVV10 on a slab, with HSE06 for the band edges that are marked so", "program": "dft", "known_error": "In our tests on ten faces, ionisation energies were on average 0.4 eV off in HSE06 and 0.8 in r²SCAN, and up to 1.1 and 1.7 too low (MgO), and seven faces' affinities 0.3 and 0.4 eV off on average, and up to 0.9 and 1.2; the surface energy is untested."}, "notes": ["The cut leaves half of one plane on each side, and a face that ends in a whole plane can have very different values.", "The cut breaks 9.6 Ge–Te (3.00 Å) and 6.4 Sn–Te (3.14 Å) bonds per nm², for the two new faces together.", "The slab is bare and stoichiometric. A learned potential (PET-OMat) chose its cut and starting positions, from which r²SCAN+rVV10 relaxed it, with its middle held. A reconstruction may have been missed.", "The remaining notes are on the crystal's structure and ground state.", "With spin–orbit coupling a gap in r²SCAN+rVV10 is usually too narrow, so it needn't be nearer the real one than the gap without."], "caution": "Some of these results are doubtful; see the notes after them.", "structure": {"cell": {"a": 4.337, "c": 21.304}, "sites": [["Sn", "3a", 0, 0, 0], ["Ge", "3b", 0, 0, 0.5], ["Te", "6c", 0, 0, 0.2443]], "relaxed_in": "r²SCAN+rVV10", "starting_structure": "a calculated one from the Alexandria database", "slab": {"atoms": 48, "thickness_A": 22.2, "surface_cell": {"a": 7.53, "b": 8.67, "gamma": 73.3}}}, "values": {"surface_energy_J_per_m2": 0.38, "ionisation_energy_eV": 4.24, "electron_affinity_eV": 4.06, "ionisation_energy_hse06_eV": 4.3, "electron_affinity_hse06_eV": 3.87, "gap_at_face_eV": 0.18, "tensile_surface_stress_averaged_over_directions_N_per_m": -0.1, "outer_atoms_move_out_from_slab_middle_A": {"Ge": -0.42}}, "ground_state": {"method": "r²SCAN+rVV10", "program": "dft", "energy_above_hull_meV_per_atom": 36, "magnetic_order": "none"}, "notes_on_the_results": {"notes": ["Relaxed in a learned potential, the crystal itself gains a little by distorting, which may have lowered this surface energy by up to 0.02 J/m².", "The values leave out spin–orbit coupling, which takes the crystal's gap from 0.18 to 0.00 eV, and can move both band edges. If it inverts the bands, the real face may have states that cross the gap.", "Another cut of this face gives 0.39 J/m².", "The remaining notes are on the crystal's structure and ground state.", "In r²SCAN+rVV10, a gap as narrow as this crystal's is often half the real one, or less."]}, "run_times": {"this_property": ["The learned potential PET-OMat, first guess at the structure, which DFT may not use (4 atoms): 9 s on 4 vCPUs (Intel Xeon).", "The learned potential PET-OMat, screening and relaxations of candidate slabs, 3 runs (at most 128 atoms): from 21 s (1 face) to 1.9 min (13 faces) on 16 vCPUs, summing to 2.6 min.", "r²SCAN+rVV10 relaxation in a fixed cell, 10 runs (cell with vacuum): from 19 s (16 atoms, 18 k-points, 5 steps) to 70 s (48 atoms, 9 k-points, 7 steps) on 16 vCPUs (AMD EPYC), summing to 5.8 min.", "r²SCAN+rVV10 single point, 12 runs (cell with vacuum): from 11 s (16 atoms, 28 k-points) to 49 s (48 atoms, 16 k-points) on 16 vCPUs (AMD EPYC), summing to 4.7 min.", "r²SCAN+rVV10 single point, 6 runs: from 15 s (4 atoms, 308 k-points) to 29 s (20 atoms, 8 k-points, cell with vacuum) on 4 vCPUs (AMD EPYC), summing to 2.2 min.", "r²SCAN+rVV10 single point with band energies, 5 runs (cell with vacuum): from 36 s (28 atoms, 28 k-points, bands at 26 k-points) to 1.9 min (48 atoms, 16 k-points, bands at 20 k-points) on 16 vCPUs (AMD EPYC), summing to 5.3 min.", "r²SCAN+rVV10 single point with band energies, 2 runs (4 atoms, bands at 1 k-point): 7 s (108 k-points) and 9 s (196 k-points) on 4 vCPUs (AMD EPYC).", "HSE06 single point with band energies, 4 runs (4 atoms, 108 k-points): from 9 s to 16 s (both of those: bands at 3 k-points) on 16 vCPUs (AMD EPYC), summing to 48 s.", "HSE06 single point, 5 runs (cell with vacuum): from 4.3 min (16 atoms, 12 k-points) to 78 min (32 atoms, 6 k-points) on 16 vCPUs (AMD EPYC), summing to 2.8 h.", "Together these used 51 vCPU-hours.", "These runs were for 5 cuts of its faces together."]}}